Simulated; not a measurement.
{"material": "P6₃/mmc Ti₂GaN(0001) on Pmmn Cu₃Ge(100)", "family": "joints between two conductors", "design": {"substrate": "Cu3Ge", "film": "Ti2GaN", "fit": 1}, "method": "One abrupt interface between two stoichiometric slabs in vacuum, at 0 K, with the film strained to the substrate. Indices are on the axes of each space group's standard setting. Each crystal was relaxed beforehand in r²SCAN+rVV10 in VASP. The learned potential PET-MAD ranked its faces and endings, and with D3 chose the arrangement, and but for magnetic metals and some other magnets set the film's thinning and inner displacements and each slab's far face, which DFT holds as they are. r²SCAN+rVV10 in our DFT code (PAW, 480 eV, dipole correction) relaxed up to 6 Å on each side of the interface, and the same atoms of each slab alone, for up to three pairs of endings. The values are those of the pair with the highest work of separation less the cost of its two cuts, which is the potential's less what the bare slabs gain in DFT.", "check_against_measurements": {"summary": "The works were compared with published values for 30 pairs. The 6 pairs of solid elements, whose values rest on estimated surface energies, were 0.27 J/m² off (root mean square), but the 24 of a metal on a carbide, nitride or boride, mostly measured as liquid drops and then raised by 28% (the median by which the solid metals' calculated surface energies exceed their liquids' measured surface tensions), were 1.3 J/m² too high on average, and their differences hardly beat predicting none (1.15 against 1.26 J/m²). The work functions of 41 faces, nearly all of elements, were 0.31 eV off, and 0.11 eV too low on average. Works between other compounds, and the distance, are unchecked. About a fifth of the library was added after this comparison: most of its magnets, ordered alloys and semimetals, every crystal of over 24 atoms, and those with Pr, Nd or a noble gas.", "properties": {"work of separation": {"bar": "missed, with an error in a change of 1.18 J/m², against a bar of 0.45 and 1.44 for predicting no change", "least_change_taken_as_resolved": "1.45 J/m²"}, "contact potential": {"bar": "missed, with an error in a change of 0.41 eV, against a bar of 0.30 and 0.82 for predicting no change", "least_change_taken_as_resolved": "0.45 eV"}}}, "warnings": ["Nothing tests how far the two crystals would react in time, or whether this interface could be grown. Other faces, endings or oxygen contents can give very different values."], "substrate": {"formula": "Cu3Ge", "space_group": "Pmmn", "lattice_lengths_A": [4.158, 5.218, 4.519], "face": "(100)", "cells_in_the_ending": 1, "outer_planes_before_relaxing": "Cu₃Ge, Cu₃Ge at 2.1 Å", "on_the_relaxed_bare_face": "each element's outermost atom lies at a depth of 0.0 Å for Ge and 0.1 Å for Cu", "bare_work_function_eV": 4.92}, "film": {"formula": "Ti2GaN", "space_group": "P6_3/mmc", "lattice_lengths_A": [2.993, 2.993, 13.243], "face": "(0001)", "cells_in_the_ending": 1, "outer_planes_before_relaxing": "Ti, N at 1.2 Å, Ti at 2.3 Å", "on_the_relaxed_bare_face": "each element's outermost atom lies at a depth of 0.0 Å for Ti, 1.1 Å for N and 4.4 Å for Ga", "note": "The lattice lengths are the unstrained crystal's, and the bare levels the strained film's.", "bare_work_function_eV": 4.89}, "fit": "6 cells of Ti₂GaN(0001) on 2 of Cu₃Ge(100), with [1-100] along [010], in 47.2 Å² and 96 atoms; the film is strained by +0.7% and +0.7% in the plane and −0.3% along its normal", "values": {"work_of_separation_J_per_m2": 4.11, "shortest_distance_across_A": 2.5, "contact_potential_eV": -0.03}, "standard_errors": {}, "definitions": {"work_of_separation_J_per_m2": "The energy to part the interface into two relaxed slabs, with the film still strained.", "shortest_distance_across_A": "The shortest distance between an atom of the substrate and one of the film.", "contact_potential_eV": "The film's work function less the substrate's, on the bare faces that join."}, "search": ["the learned potential PET-MAD, with D3's dispersion, relaxed 32 placings of 2 pairs of endings, and has a work of separation of 4.66 J/m² for this one", "Cu₃Ge ends, before relaxing and in one cell of its face, in Cu₃Ge, Cu₃Ge at 2.1 Å", "Ti₂GaN ends, before relaxing and in one cell of its face, in Ti, N at 1.2 Å, Ti at 2.3 Å"], "other_endings": [], "bonding": "shortest distance across 2.50 Å (Ti–Cu, the film's atom first); contacts within 1.17 times their covalent radii and 0.7 Å of both atoms' shortest: Ti–Cu 31.8 per nm² at 2.50–3.16 Å, Ti–Ge 12.7 per nm² at 2.58–2.97 Å", "structure": {"cell_A": [[0.0, 5.218, 0.0], [-9.039, 0.0, 0.0], [0.0, 0.0, 38.4]], "symbols": "Cu Cu Cu Ge Cu Cu Cu Ge Cu Cu Cu Ge Cu Cu Cu Ge Cu Cu Cu Ge Cu Cu Cu Ge Cu Cu Cu Ge Cu Cu Cu Ge Cu Cu Cu Ge Cu Cu Cu Ge Cu Cu Cu Ge Cu Cu Cu Ge Ga Ti N Ti Ga Ti N Ti Ga Ti N Ti Ga Ti N Ti Ga Ti N Ti Ga Ti N Ti Ga Ti N Ti Ga Ti N Ti Ga Ti N Ti Ga Ti N Ti Ga Ti N Ti Ga Ti N Ti", "substrate_atoms": 48, "positions_from_the_learned_potential_A": [[-0.75, 0.0, 7.5], [-3.01, 3.9, 7.51], [-3.01, 1.33, 7.51], [-0.77, 2.61, 7.37], [-3.81, 2.61, 9.58], [-1.5, 3.89, 9.56], [-1.5, 1.33, 9.57], [-3.72, 0.0, 9.53], [-0.73, 0.0, 11.62], [-3.0, 3.92, 11.62], [-3.0, 1.3, 11.62], [-0.78, 2.61, 11.65], [-3.78, 2.64, 13.7], [-1.5, 3.94, 13.7], [-1.54, 1.33, 13.69], [-3.73, 0.0, 13.68], [-0.72, 0.12, 15.75], [-2.92, 3.94, 15.8], [-3.09, 1.31, 15.73], [-0.79, 2.62, 15.73], [-3.83, 2.72, 17.86], [-1.22, 4.0, 17.81], [-1.73, 1.46, 17.8], [-3.67, 5.09, 17.89], [-5.27, 0.0, 7.5], [-7.53, 3.9, 7.51], [-7.53, 1.33, 7.51], [-5.29, 2.61, 7.37], [-8.33, 2.61, 9.58], [-6.02, 3.89, 9.56], [-6.02, 1.33, 9.57], [-8.24, 0.0, 9.53], [-5.25, 0.0, 11.62], [-7.52, 3.92, 11.62], [-7.52, 1.3, 11.62], [-5.3, 2.61, 11.65], [-8.3, 2.58, 13.69], [-6.05, 3.89, 13.69], [-6.03, 1.28, 13.7], [-8.26, 5.22, 13.67], [-5.23, 5.1, 15.75], [-7.6, 3.9, 15.73], [-7.44, 1.27, 15.78], [-5.31, 2.6, 15.72], [-8.32, 2.48, 17.87], [-6.23, 3.81, 17.8], [-5.76, 1.23, 17.79], [-8.18, 0.1, 17.86], [-5.24, 2.16, 31.03], [-6.75, 1.29, 28.88], [-5.25, 0.42, 27.74], [-5.25, 2.16, 26.59], [-6.75, 1.29, 24.46], [-5.25, 2.16, 22.32], [-5.26, 0.43, 21.17], [-6.82, 1.31, 20.06], [-8.26, 2.16, 31.03], [-0.72, 1.29, 28.88], [-8.26, 0.42, 27.74], [-8.26, 2.16, 26.59], [-0.72, 1.29, 24.46], [-8.26, 2.17, 22.33], [-8.26, 0.41, 21.22], [-0.66, 1.28, 20.05], [-6.75, 4.77, 31.03], [-8.26, 3.9, 28.88], [-6.75, 3.03, 27.74], [-6.75, 4.77, 26.59], [-8.25, 3.9, 24.46], [-6.74, 4.77, 22.32], [-6.74, 3.04, 21.17], [-8.26, 3.89, 20.07], [-2.23, 2.16, 31.03], [-3.74, 1.29, 28.88], [-2.23, 0.42, 27.74], [-2.23, 2.16, 26.59], [-3.73, 1.29, 24.46], [-2.23, 2.15, 22.32], [-2.22, 0.42, 21.16], [-3.74, 1.29, 20.07], [-0.72, 4.77, 31.03], [-2.23, 3.9, 28.88], [-0.73, 3.03, 27.74], [-0.73, 4.77, 26.59], [-2.23, 3.9, 24.46], [-0.73, 4.76, 22.32], [-0.74, 3.03, 21.17], [-2.3, 3.9, 20.06], [-3.74, 4.77, 31.03], [-5.24, 3.9, 28.88], [-3.74, 3.03, 27.74], [-3.74, 4.77, 26.59], [-5.24, 3.9, 24.46], [-3.74, 4.78, 22.33], [-3.74, 3.03, 21.22], [-5.18, 3.93, 20.06]], "relaxed_positions_A": [[-0.75, 0.0, 7.5], [-3.01, 3.9, 7.51], [-3.01, 1.33, 7.51], [-0.77, 2.61, 7.37], [-3.81, 2.61, 9.58], [-1.5, 3.89, 9.56], [-1.5, 1.33, 9.57], [-3.72, 0.0, 9.53], [-0.73, 0.0, 11.62], [-3.0, 3.92, 11.62], [-3.0, 1.3, 11.62], [-0.78, 2.61, 11.65], [-3.76, 2.64, 13.73], [-1.52, 3.94, 13.71], [-1.52, 1.34, 13.7], [-3.72, 0.01, 13.7], [-0.71, 0.15, 15.78], [-2.9, 3.95, 15.86], [-3.07, 1.31, 15.8], [-0.79, 2.66, 15.78], [-3.89, 2.77, 17.92], [-1.17, 4.16, 17.88], [-1.76, 1.66, 17.88], [-3.56, 5.13, 17.96], [-5.27, 0.0, 7.5], [-7.53, 3.9, 7.51], [-7.53, 1.33, 7.51], [-5.29, 2.61, 7.37], [-8.33, 2.61, 9.58], [-6.02, 3.89, 9.56], [-6.02, 1.33, 9.57], [-8.24, 0.0, 9.53], [-5.25, 0.0, 11.62], [-7.52, 3.92, 11.62], [-7.52, 1.3, 11.62], [-5.3, 2.61, 11.65], [-8.29, 2.59, 13.73], [-6.05, 3.88, 13.7], [-6.04, 1.28, 13.7], [-8.24, 5.22, 13.69], [-5.23, 5.09, 15.78], [-7.59, 3.92, 15.79], [-7.43, 1.28, 15.84], [-5.31, 2.58, 15.75], [-8.38, 2.44, 17.94], [-6.24, 3.66, 17.84], [-5.71, 1.15, 17.86], [-8.04, 0.07, 17.94], [-5.26, 2.13, 31.11], [-6.76, 1.26, 28.96], [-5.26, 0.4, 27.81], [-5.26, 2.14, 26.67], [-6.76, 1.26, 24.54], [-5.26, 2.14, 22.39], [-5.26, 0.42, 21.23], [-6.82, 1.3, 20.11], [-8.27, 2.13, 31.11], [-0.74, 1.26, 28.96], [-8.27, 0.4, 27.81], [-8.27, 2.14, 26.67], [-0.74, 1.26, 24.54], [-8.27, 2.14, 22.4], [-8.26, 0.38, 21.28], [-0.69, 1.23, 20.1], [-6.76, 4.74, 31.11], [-8.27, 3.87, 28.96], [-6.77, 3.01, 27.81], [-6.77, 4.74, 26.67], [-8.27, 3.87, 24.54], [-6.75, 4.74, 22.39], [-6.75, 3.02, 21.24], [-8.28, 3.86, 20.13], [-2.24, 2.13, 31.11], [-3.75, 1.26, 28.96], [-2.25, 0.4, 27.81], [-2.25, 2.14, 26.67], [-3.75, 1.26, 24.54], [-2.23, 2.12, 22.39], [-2.24, 0.38, 21.23], [-3.75, 1.29, 20.13], [-0.74, 4.74, 31.11], [-2.25, 3.87, 28.96], [-0.74, 3.01, 27.81], [-0.74, 4.74, 26.67], [-2.24, 3.87, 24.54], [-0.74, 4.73, 22.39], [-0.75, 2.99, 21.24], [-2.28, 3.84, 20.11], [-3.75, 4.74, 31.11], [-5.26, 3.87, 28.96], [-3.75, 3.01, 27.81], [-3.75, 4.74, 26.67], [-5.25, 3.87, 24.54], [-3.75, 4.75, 22.4], [-3.75, 3.01, 21.28], [-5.21, 3.91, 20.11]], "largest_force_eV_per_A": 0.047}, "run_times": ["structure search with the learned potential PET-MAD and D3 (96 atoms): 207 s on 16 vCPUs (AMD EPYC).", "r²SCAN+rVV10 relaxation of a slab in our DFT code, 3 runs (48 to 96 atoms): 38 to 232 s each on 16 vCPUs (AMD EPYC, Intel Xeon).", "r²SCAN+rVV10 single point of a slab in our DFT code, 3 runs (48 to 96 atoms): 38 to 202 s each on 16 vCPUs (AMD EPYC, Intel Xeon)."]}